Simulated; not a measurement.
{"formula": "Ti3V", "space_group": "Fm-3m", "property": "plasma frequency and Fermi velocity", "method": {"name": "r²SCAN", "program": "The DFT code and BoltzTraP2 26.3.1", "known_error": "In our tests on 28 metals, its plasma frequencies missed the measured ones by 13% in the median and were mostly too high, most of all in the magnets Fe and FeSn, at 1.7 and 2.6 times the measured."}, "notes": ["BoltzTraP2 interpolated the bands from 419 irreducible k-points. The sums over the Fermi surface are at 300 K, without spin–orbit coupling. The plasma frequency is Drude's, unscreened. All electrons are taken to have one mean free path λ, which isn't calculated. Correlations that make electrons heavier are left out.", "These are the figures of the magnetic order that is given, and can change much with that order.", "The remaining notes are on the crystal's structure and ground state.", "r²SCAN can give a metal moments that are too large, or that the real one lacks, and can choose the wrong order."], "values": {"plasma_frequency_eV": 3.92, "rms_fermi_velocity_1e5_m_per_s": 3.34, "resistivity_times_mean_free_path_1e-16_ohm_m2": 11.5, "spin_polarisation_of_current_percent": 3}, "structure": {"cell": {"a": 6.462}, "sites": [["Ti", "4a", 0, 0, 0], ["Ti", "8c", 0.25, 0.25, 0.25], ["V", "4b", 0.5, 0.5, 0.5]], "relaxed_in": "r²SCAN", "starting_structure": "a calculated one from the Open Quantum Materials Database"}, "ground_state": {"method": "r²SCAN", "program": "dft", "energy_above_hull_meV_per_atom": 0, "magnetic_order": "ferrimagnetic"}, "notes_on_the_results": {"notes": ["The mean plasma frequency is 2.81 eV for the majority spin and 2.73 eV for the minority spin, which add in squares. In these sums the two spins have 0.27 and 0.62 states per eV and atom, with root-mean-square velocities of 4.36 and 2.79 × 10⁵ m/s. With one relaxation time, the current's spin polarisation is 3%, in favour of the majority spin.", "The remaining notes are on the crystal's structure and ground state.", "The crystal's relaxation began in space group Pmmn with 8 atoms in the primitive cell, and ended within 0.03 Å of the higher symmetry of space group Fm-3m."]}, "run_times": {"this_property": ["r²SCAN single point with band energies, 3 runs (4 atoms, 15×15×15 k-mesh, spin-polarised): from 14 s (bands at 171 k-points) to 24 s (bands at 320 k-points) on 16 vCPUs (AMD EPYC), summing to 54 s.", "BoltzTraP2, band interpolation and Boltzmann transport, 2 runs (4 atoms, 12 bands): 8 s (171 irreducible k-points) and 8 s (419 irreducible k-points) on 4 vCPUs (Intel Xeon).", "Together these used 15 vCPU-minutes."]}}